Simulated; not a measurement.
{"formula": "Rb2SrU2O7", "space_group": "I4/mmm", "property": "relaxed structure and formation energy", "method": {"name": "r²SCAN+U (U = 1 eV on uranium)", "program": "dft", "known_error": "On oxides and halides of Ce and uranium in our tests, it missed measured formation enthalpies by 0.04 eV per atom on average."}, "notes": ["A learned potential took the relaxation's first steps, and DFT finished it. No distortion of lower symmetry was looked for, except any that an order of spins or orbitals brings, so the crystal may be unstable against one.", "The values with spin–orbit coupling rest on a further run, with no atom moved and the spins started along c. All the others leave it out.", "The hull is built from a list of measured and predicted phases of these elements, in the same method. Most of those were relaxed by a learned potential and then loosely by DFT, which in a few left the potential's cell as it was.", "The energies of the metals with a U, and of O₂, F₂ and Cl₂, each have a shift that is fitted to measured formation enthalpies.", "A label such as O1 counts that element's sites, in the structure's order.", "The formation energy is relative to bcc Rb, fcc Sr (ferromagnetic in r²SCAN, unlike the real metal; the moments lower that metal by about 8 meV per Sr atom), uranium's fitted energy and O₂'s fitted energy.", "Our list of phases has no other structure of this formula, so none was compared.", "The moments on uranium are the spins alone, without the orbital moment, which opposes the spin and is usually as large or larger. The real moments on uranium, and their order, may be quite different, or they may vanish.", "Uranium has no stable isotope, so this crystal is radioactive.", "Its gap is called direct or indirect in the zone of the magnetic cell, which is twice as large as the crystal's primitive cell and folds its bands.", "The formation energy isn't corrected for spin–orbit coupling.", "In our tests on UO₂, CeO₂ and CeF₃, the gap in r²SCAN+U was about 1 to 3 eV too narrow (against the measured gaps in Chen and Kaltsoyannis, J. Phys. Chem. C 126, 11426, 2022; Lukens et al., Chemical Science, 2023; and Itoh et al., Journal of Luminescence, 2009).", "With spin–orbit coupling a gap in r²SCAN+U is usually too narrow, so it needn't be nearer the real one than the gap without.", "r²SCAN+U can choose the wrong magnetic order, or give one to a crystal that really has none."], "caution": "Some of these results are doubtful; see the notes after them.", "structure": {"cell": {"a": 4.352, "c": 22.707}, "sites": [["Rb", "4e", 0, 0, 0.1928], ["Sr", "2a", 0, 0, 0], ["U", "4e", 0, 0, 0.4055], ["O", "2b", 0, 0, 0.5], ["O", "4e", 0, 0, 0.3177], ["O", "8g", 0, 0.5, 0.0823]], "relaxed_in": "r²SCAN+U (U = 1 eV on uranium)", "before_relaxation": {"source": "a calculated one from the Alexandria database", "space_group": "I4/mmm", "cell": {"a": 4.373, "c": 22.983}, "sites": [["Rb", "4e", 0, 0, 0.193], ["Sr", "2a", 0, 0, 0], ["U", "4e", 0, 0, 0.4062], ["O", "2b", 0, 0, 0.5], ["O", "4e", 0, 0, 0.319], ["O", "8g", 0, 0.5, 0.0823]]}}, "values": {"formation_energy_eV_per_atom": -3.136, "energy_above_hull_meV_per_atom": 15, "band_gap_eV": 2.45, "gap_is_direct": false, "least_direct_gap_eV": 2.48, "density_g_per_cm3": 6.54, "volume_Å3_per_atom": 17.92, "magnetic_order": "antiferromagnetic", "kind_of_order_is_decided_in_this_method": true, "net_moment_μB_per_formula_unit": 0.0, "band_gap_with_spin_orbit_eV": 2.03, "dimensions_of_bonding": 3, "is_polar": false, "nearest_neighbours_Å": {"U–O": 1.99, "Rb–O": 2.84, "Sr–O": 2.87}, "neighbours": {"Rb": "9 O (1 at 2.84, 4 at 3.09 and 4 at 3.32 Å)", "Sr": "12 O (8 at 2.87 and 4 at 3.08 Å) [SrO₁₂ cuboctahedron]", "U": "6 O (1 at 1.99, 1 at 2.15 and 4 at 2.19 Å) [UO₆ octahedron, uneven bonds, angles 83 to 97°]", "O1": "2 U at 2.15 Å (180° apart) and 4 Sr at 3.08 Å", "O2": "1 U at 1.99 Å and 5 Rb (1 at 2.84 and 4 at 3.09 Å)", "O3": "2 U at 2.19 Å (166° apart), 2 Sr at 2.87 Å and 2 Rb at 3.32 Å"}, "shortest_distances_of_other_pairs_Å": {"Sr–U": 3.75, "Rb–U": 3.8}, "lowest_mixture_of_other_formulas": [{"formula": "RbUO3", "space_group": "Pm-3m", "share_of_atoms": 0.625, "formation_energy_eV_per_atom": -3.158, "structure_is_from": "the Materials Project"}, {"formula": "Sr4U2O9", "space_group": "P2_1/c", "share_of_atoms": 0.208, "formation_energy_eV_per_atom": -3.45, "structure_is_from": "the Materials Project"}, {"formula": "Rb3Sr2UO6", "space_group": "C2/m", "share_of_atoms": 0.167, "formation_energy_eV_per_atom": -2.751, "structure_is_from": "Alexandria"}], "energy_above_that_mixture_meV_per_atom": 15}, "notes_on_the_results": {"notes": ["Through its 12 O, Sr shares faces with 4 Sr and 8 U, and corners with 4 Sr. Through its 6 O, U shares faces with 4 Sr, and corners with 5 U (U–O–U 166 to 180°). That count leaves out Rb.", "The relaxed crystal is itself among the listed phases, one from Alexandria.", "Occupations of the f shells' natural orbitals, out of 1 for each spin, with U = 1 eV on uranium: U, majority 1.00, 0.30, 0.19 × 2, 0.09 × 2, 0.07 and minority 0.22, 0.15 × 2, 0.09 × 2, 0.07, 0.00. These 5f orbitals are found without spin–orbit coupling, which would mix them, so the real states are combinations of them.", "The electrons with a U may settle in several states, and this is the lowest that a search found in this cell."]}, "run_times": {"relaxation_and_ground_state": ["The learned potential PET-OMat, first guess at the structure, which DFT may not use (12 atoms): 8 s on 4 vCPUs (AMD EPYC).", "r²SCAN+U single point, 15 runs: from 6 s (12 atoms, 49 k-points, light settings) to 62 s (24 atoms, 15 k-points, spin-polarised, light settings) on 4 vCPUs, summing to 7.9 min.", "r²SCAN+U single point, 3 runs (24 atoms, spin-polarised): from 10 s (36 k-points, light settings) to 63 s (100 k-points) on 16 vCPUs, summing to 90 s.", "r²SCAN+U search for the lowest filling of the orbitals, 2 runs (spin-polarised, light settings): 13 s (12 atoms, 25 k-points) and 20 s (24 atoms, 9 k-points) on 4 vCPUs.", "r²SCAN+U relaxation (12 atoms, 49 k-points, spin-polarised, 8 steps): 61 s on 4 vCPUs (AMD EPYC).", "r²SCAN+U single point with band energies, 3 runs (24 atoms, spin-polarised): from 21 s (24 k-points, bands at 11 k-points) to 99 s (100 k-points, bands at 48 k-points) on 16 vCPUs, summing to 3.5 min.", "r²SCAN+U+SOC single point with band energies, 2 runs (24 atoms, 24 k-points): 1.7 min (bands at 11 k-points) and 16 min (with a search for the band edges over many further k-points) on 16 vCPUs (AMD EPYC).", "Together these used 6.6 vCPU-hours."]}}